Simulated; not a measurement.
{"formula": "CsCu3TiS4", "space_group": "P2_1/m", "property": "effective masses", "method": {"name": "r²SCAN without spin–orbit coupling or phonons, as the bare bands' conductivity masses, averaged over each edge's carriers at 300 K", "program": "The DFT code and BoltzTraP2 26.3.1"}, "notes": ["A carrier's mass is the harmonic mean over directions.", "The distance to the next band is the least at one k-point, among the states within 0.1 eV of the edge.", "Coordinates of k are in the reciprocal axes of the conventional cell.", "The remaining notes are on the crystal's structure and ground state.", "r²SCAN puts Cu's and Ag's filled d levels too high, so such a compound's gap is typically 0.6 to 1.1 eV too narrow, and can close."], "caution": "Some of these results are doubtful; see the notes after them.", "structure": {"cell": {"a": 5.561, "b": 7.524, "c": 10.069, "beta": 105.68}, "sites": [["Cs", "2e", 0.2005, 0.25, 0.3743], ["Cu", "2e", 0.6471, 0.25, 0.7972], ["Cu", "4f", 0.2697, 0.5054, 0.004], ["Ti", "2e", 0.1461, 0.25, 0.7949], ["S", "2e", 0.0161, 0.25, 0.9964], ["S", "2e", 0.8127, 0.25, 0.6136], ["S", "4f", 0.3902, 0.0028, 0.7997]], "relaxed_in": "r²SCAN", "starting_structure": "a calculated one from the Open Quantum Materials Database"}, "values": {"electron_mass_mₑ": 4.1, "electron_masses_by_direction_mₑ": {"along a": 2.4, "along b": 3.8, "normal to the ab plane": 21}, "electron_density_of_states_mass_mₑ": 5.9, "effective_density_of_conduction_states_at_300_K_per_cm3": 3.6e+20, "conduction_bottom_at": "Γ", "distance_to_the_next_conduction_band_eV": 0.0, "hole_mass_mₑ": 1.3, "hole_masses_by_direction_mₑ": {"along b": 0.8, "at 2° from a": 1.0, "at 2° from the normal to the ab plane": 25}, "hole_density_of_states_mass_mₑ": 2.8, "effective_density_of_valence_states_at_300_K_per_cm3": 1.2e+20, "valence_top_at": "near k = (0.4, 0, 0.22)", "distance_to_the_next_valence_band_eV": 0.0}, "ground_state": {"method": "r²SCAN", "program": "dft", "energy_above_hull_meV_per_atom": 9, "magnetic_order": "none"}, "notes_on_the_results": {"notes": ["The remaining notes are on the crystal's structure and ground state.", "The crystal lies 9 meV per atom above another structure of this formula, one from our own calculations in space group Pma2."], "on_the_method": {"known_error": "We have no test on bands as narrow as its electrons', whose masses depend strongly on the functional, and whose real carriers often hop as small polarons, while in our tests the holes' masses of nine semiconductors were 13% off HSE06's."}}, "run_times": {"this_property": ["r²SCAN single point with band energies, 6 runs (18 atoms, 24 k-points): from 12 s (bands at 253 k-points) to 69 s (bands at 320 k-points) on 16 vCPUs, summing to 3.3 min.", "r²SCAN single point with band energies (18 atoms, 24 k-points, bands at 1 k-point): 19 s on 4 vCPUs (Intel Xeon).", "BoltzTraP2, band interpolation and Boltzmann transport (18 atoms, 10 bands, 754 irreducible k-points): 26 s on 4 vCPUs (Intel Xeon).", "Together these used 56 vCPU-minutes."]}}